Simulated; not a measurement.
{"formula": "SrPd2As2", "space_group": "I4/mmm", "property": "plasma frequency and Fermi velocity", "method": {"name": "r²SCAN", "program": "The DFT code and BoltzTraP2 26.3.1", "known_error": "In our tests on 28 metals, its plasma frequencies missed the measured ones by 13% in the median and were mostly too high, most of all in the magnets Fe and FeSn, at 1.7 and 2.6 times the measured."}, "notes": ["BoltzTraP2 interpolated the bands from 9866 irreducible k-points. The sums over the Fermi surface are at 300 K, without spin–orbit coupling. The plasma frequency is Drude's, unscreened. All electrons are taken to have one mean free path λ, which isn't calculated. Correlations that make electrons heavier are left out.", "The remaining notes are on the crystal's structure and ground state.", "A crystal with this formula and space group has been made, but this one began from another, predicted structure, and needn't have the same arrangement of atoms."], "caution": "The crystal's structure or ground state is in some doubt; see the notes after the results.", "structure": {"cell": {"a": 4.72, "c": 9.391}, "sites": [["Sr", "2a", 0, 0, 0], ["Pd", "4e", 0, 0, 0.349], ["As", "4d", 0, 0.5, 0.25]], "relaxed_in": "r²SCAN", "starting_structure": "a calculated one from the Alexandria database"}, "values": {"plasma_frequency_eV": 4.52, "rms_fermi_velocity_1e5_m_per_s": 7.33, "resistivity_times_mean_free_path_1e-16_ohm_m2": 19.2, "lowest_plasma_frequency_eV": 2.93, "highest_plasma_frequency_eV": 5.13, "resistivity_times_mean_free_path_along_best_axis_1e-16_ohm_m2": 14.8, "resistivity_times_mean_free_path_along_worst_axis_1e-16_ohm_m2": 46.3}, "ground_state": {"method": "r²SCAN", "program": "dft", "energy_above_hull_meV_per_atom": 106, "magnetic_order": "none"}, "notes_on_the_results": {"notes": ["The plasma frequency is 5.13 eV in the ab plane and 2.93 along c, with a root mean square of 4.52. On their own k-mesh, these sums have 0.30 states per eV and atom at the Fermi level.", "The resistivity times λ is 14.8 × 10⁻¹⁶ Ω m² in the ab plane and 46.3 along c, with a harmonic mean of 19.2.", "The remaining notes are on the crystal's structure and ground state.", "Another structure of this formula, one from the Materials Project in space group I4/mmm too but with its atoms arranged differently, lies 106 meV per atom below the crystal."]}, "run_times": {"this_property": ["r²SCAN single point with band energies, 7 runs (5 atoms, 432 k-points): from 10 s (bands at 84 k-points) to 27 s (bands at 320 k-points) on 4 vCPUs (AMD EPYC), summing to 2.5 min.", "r²SCAN single point with band energies, 9 runs (5 atoms, 432 k-points): from 8 s (bands at 452 k-points) to 22 s (bands at 1,973 k-points) on 16 vCPUs, summing to 2.3 min.", "BoltzTraP2, band interpolation and Boltzmann transport, 4 runs (5 atoms, 4 bands): from 9 s (180 irreducible k-points) to 20 s (1,221 irreducible k-points) on 4 vCPUs, summing to 49 s.", "BoltzTraP2, band interpolation and Boltzmann transport, 2 runs (5 atoms, 4 bands): 91 s (3,520 irreducible k-points) and 7.5 min (9,866 irreducible k-points) on 32 vCPUs (AMD EPYC).", "Together these used 5.7 vCPU-hours."]}}